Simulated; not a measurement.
{"formula": "NaPbScCl6", "space_group": "P-31c", "property": "refractive index and optical absorption", "method": {"name": "r²SCAN with spin–orbit coupling, by independent particles, with the shift that would give HSE06's gap without the coupling, and without excitons, local fields or phonons", "program": "dft", "known_error": "In our tests it missed 15 measured gaps of compounds of Tl, Pb or Bi by 0.4 eV on average, mostly too low, and eight refractive indices were 4% too high."}, "notes": ["Each transition is smeared by 0.1 eV, which limits how well an onset is placed.", "In our tests on five halides of Tl or Pb, HSE06's gap with the coupling was 0.4 to 1.0 eV narrower than the measured one.", "The remaining notes are on the crystal's structure and ground state.", "The gap of a halide in r²SCAN+rVV10 is typically 25 to 35% too narrow, by our tests."], "structure": {"cell": {"a": 6.918, "c": 11.59}, "sites": [["Na", "2b", 0, 0, 0], ["Pb", "2c", "1/3", "2/3", 0.25], ["Sc", "2d", "2/3", "1/3", 0.25], ["Cl", "12i", 0.0429, 0.3679, 0.6259]], "relaxed_in": "r²SCAN+rVV10", "starting_structure": "a calculated one from the Alexandria database"}, "values": {"refractive_index_at_long_wavelengths": 1.86, "electronic_permittivity": 3.46, "refractive_index_at_589_nm": 1.91, "refractive_index_at_589_nm_by_polarisation": {"across c": 1.94, "along c": 1.85}, "birefringence_at_long_wavelengths": 0.074, "birefringence_at_589_nm": 0.085, "abbe_number": 24, "onset_of_direct_absorption_at_1_per_μm_eV": 4.91, "onset_above_band_gap_eV": 0.01, "onset_of_direct_absorption_at_10_per_μm_eV": 4.91, "direct_absorption_at_589_nm_per_μm": 0, "efficiency_of_an_ideal_solar_cell_0.5_μm_thick_by_direct_absorption_percent": 0.0}, "ground_state": {"method": "r²SCAN+rVV10", "program": "dft", "energy_above_hull_meV_per_atom": 25, "magnetic_order": "none"}, "notes_on_the_results": {"notes": ["Every transition is moved up by 1.00 eV, which without the coupling would make the least direct gap 5.02 eV, as in HSE06. The coupling narrows r²SCAN's least direct gap by 0.11 eV, to 3.91 eV, which the shift makes 4.91 eV. It narrows r²SCAN's band gap by 0.08 eV, and the same change turns the 4.98 eV in HSE06 into 4.90 eV.", "All polarisations reach 1 per μm together, at 4.91 eV.", "Up to 12 eV, the mean ε₂, smoothed by 0.1 eV, has peaks of 4.3 at 5.1 eV, 4.5 at 6.4 eV, 4.3 at 7.3 eV and 4.6 at 8.1 eV.", "Without the coupling, by the same functional and shift, absorption would reach 1 per μm at 5.02 eV, which is 0.04 eV above its band gap of 4.98 eV; the spread between polarisations would be 0.10 eV; the index at 589 nm would be 1.89; the Abbe number would be 27.0; a film's efficiency would be 0.0%.", "HSE06's own gap with the coupling is 4.70 eV, where this spectrum takes 4.90."]}, "run_times": {"this_property": ["r²SCAN single point, 2 runs (18 atoms): 9 s (32 k-points) and 15 s (96 k-points) on 4 vCPUs (Intel Xeon).", "r²SCAN single point with band energies, 2 runs (18 atoms, 32 k-points): 9 s (bands at 26 k-points) and 25 s (bands at 30 k-points) on 16 vCPUs (Intel Xeon).", "r²SCAN single point with band energies (18 atoms, 32 k-points, bands at 12 k-points): 17 s on 4 vCPUs (Intel Xeon).", "HSE06 single point with band energies (18 atoms, 12 k-points, bands at 4 k-points): 39 s on 16 vCPUs (Intel Xeon).", "r²SCAN+SOC single point with band energies (18 atoms, 32 k-points, with a search for the band edges over many further k-points): 18 s on 16 vCPUs (Intel Xeon).", "r²SCAN+SOC single point with independent-particle optics (18 atoms, 48 k-points, 1,296-point k-mesh for the optics, 346 bands): 14 min on 16 vCPUs (Intel Xeon).", "r²SCAN single point with independent-particle optics (18 atoms, 48 k-points, 1,296-point k-mesh for the optics, 173 bands): 49 s on 16 vCPUs (Intel Xeon).", "r²SCAN single point with independent-particle optics (18 atoms, 48 k-points, 173 bands, k·p interpolation between the k-points): 66 s on 4 vCPUs (Intel Xeon).", "Together these used 4.5 vCPU-hours."]}}